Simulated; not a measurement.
{"formula": "CuZr2Se4", "space_group": "Fd-3m", "property": "relaxed structure and formation energy", "method": {"name": "r²SCAN", "program": "dft", "known_error": "On compounds other than oxides and halides in our tests, it missed measured formation enthalpies by 0.06 eV per atom and volumes by 1.6% on average. Its competing phases and elements may have used any of our builds. Put on one zero, their energies agreed within 0.13 meV per atom in nine of ten, but about one magnetic run in fifty ended in another state."}, "notes": ["A learned potential took the relaxation's first steps, and DFT finished it. No distortion of lower symmetry was looked for, except any that an order of spins or orbitals brings, so the crystal may be unstable against one.", "The hull is built from a list of measured and predicted phases of these elements, in the same method. Most of those were relaxed by a learned potential and then loosely by DFT, which in a few left the potential's cell as it was.", "In our tests the cohesive energies of 22 transition metals missed by 0.4 eV per atom on average, and a compound carries its elements' errors in proportion.", "The states at the Fermi level are averaged over about 0.1 eV.", "The formation energy is relative to fcc Cu, ω-Zr (lower in r²SCAN than its usual form) and trigonal Se.", "Our list of phases has no other structure of this formula, so none was compared."], "structure": {"origin_choice": 2, "cell": {"a": 10.904}, "sites": [["Cu", "8a", 0.125, 0.125, 0.125], ["Zr", "16d", 0.5, 0.5, 0.5], ["Se", "32e", 0.2513, 0.2513, 0.2513]], "relaxed_in": "r²SCAN", "before_relaxation": {"source": "a guess, made by putting other elements into another crystal's structure, and relaxing or resizing it with learned potentials", "space_group": "Fd-3m", "origin_choice": 2, "cell": {"a": 10.931}, "sites": [["Cu", "8a", 0.125, 0.125, 0.125], ["Zr", "16d", 0.5, 0.5, 0.5], ["Se", "32e", 0.2511, 0.2511, 0.2511]]}}, "values": {"formation_energy_eV_per_atom": -1.297, "energy_above_hull_meV_per_atom": 54, "cohesive_energy_eV_per_atom": 4.92, "band_gap_eV": 0.0, "states_at_fermi_level_per_eV_per_atom": 0.46, "unenhanced_sommerfeld_coefficient_mJ_per_K2_per_mol_of_atoms": 1.09, "density_g_per_cm3": 5.76, "volume_Å3_per_atom": 23.15, "magnetic_order": "none", "list_of_orders": [{"order": "parallel spins", "energy_meV_per_magnetic_atom": -1.2}, {"order": "no moments", "energy_meV_per_magnetic_atom": 0}], "dimensions_of_bonding": 3, "is_polar": false, "nearest_neighbours_Å": {"Cu–Se": 2.38, "Zr–Se": 2.71}, "neighbours": {"Cu": "4 Se at 2.38 Å [CuSe₄ tetrahedron]", "Zr": "6 Se at 2.71 Å [ZrSe₆ octahedron]", "Se": "1 Cu at 2.38 Å and 3 Zr at 2.71 Å"}, "shortest_distances_of_other_pairs_Å": {"Zr–Zr": 3.85}, "lowest_mixture_of_other_formulas": [{"formula": "ZrSe2", "space_group": "P-3m1", "share_of_atoms": 0.857, "formation_energy_eV_per_atom": -1.577, "structure_is_from": "the Materials Project"}, {"formula": "Cu", "share_of_atoms": 0.143}], "energy_above_that_mixture_meV_per_atom": 54}, "notes_on_the_results": {"notes": ["Through its 4 Se, Cu shares corners with 12 Zr. Through its 6 Se, Zr shares edges with 6 Zr, and corners with 6 Cu.", "The relaxed crystal is itself among the listed phases, one built by analogy with a form of CuZr₂S₄.", "This is the lowest state found from six collinear starts. The list's distances and energies, per Zr, are from rougher runs with fewer k-points, on the structure relaxed from parallel spins. The differences below zero are too small for those runs to tell, and the lowest had no final run."]}, "run_times": {"relaxation_and_ground_state": ["The learned potential PET-MAD, first guess at the structure, which DFT may not use (14 atoms): 16 s on 4 vCPUs (AMD EPYC).", "r²SCAN single point, 7 runs (14 atoms): from 8 s (5×5×5 k-mesh, light settings) to 18 s (5×5×5 k-mesh, spin-polarised, light settings) on 4 vCPUs (AMD EPYC), summing to 94 s.", "r²SCAN single point, 3 runs (spin-polarised, light settings): from 11 s (14 atoms, 5×5×5 k-mesh) to 39 s (28 atoms, 64 k-points) on 16 vCPUs (AMD EPYC), summing to 88 s.", "r²SCAN relaxation, 2 runs (14 atoms, 5×5×5 k-mesh, spin-polarised, 4 steps): 11 to 14 s each on 16 vCPUs (AMD EPYC).", "r²SCAN single point with band energies (14 atoms, 5×5×5 k-mesh, bands at 47 k-points): 11 s on 16 vCPUs (AMD EPYC).", "Together these used 40 vCPU-minutes."]}}